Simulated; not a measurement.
{"formula": "Bi2O2(SeO3)", "space_group": "Aem2", "property": "core-level shift in X-ray photoemission", "of": {"line": "O 1s", "reference": "IrO₂, in space group 136"}, "method": {"name": "r²SCAN without spin–orbit coupling, with a core electron taken out of one atom in a supercell of 96 atoms, and the valence electrons relaxed (ΔSCF). Our own script subtracts the reference crystal's result", "program": "VASP 6.6.1, with our DFT code and pydefect 0.10.1 for a charged supercell's images", "known_error": "In our tests on 16 lines of oxides with a gap, 11 shifts were 0.4 to 1.5 eV above the measured ones, by 1.1 on average, and the others, which were Ti's and those of the narrow-gap Bi₂O₂Se, were up to 0.8 below them."}, "notes": ["The hole leaves the supercell charged. The screening part includes a correction of +0.37 eV for its periodic images, with the electrons' permittivity of 4.5 to 5.1 that our DFT code gives in r²SCAN.", "Counted from the valence band's top, as the known error's measurements of such crystals are too, a shift tells as much of that top as of the atom's charge. Counted from the Fermi level, as most spectra are, the line would lie higher by up to that top's real distance from the conduction band. The top is r²SCAN's, whose error differs between kinds of state, so a small shift between two crystals with unlike tops may be the functional's.", "The sites of O are numbered as the structure lists them, and a value without a site is the mean over its atoms.", "A positive shift is a higher binding energy than the reference's. The initial-state part is from the level's depth in the ground state, and the screening part is positive where the hole is screened less well than in the reference. Satellites, vibrations and surfaces are left out.", "The level's depth is from the crystal's own cell, and the screening part from two runs of the supercell with the same settings, with the hole and without. There the hole's atom is a species of its own, and the others may have softer PAW files.", "The reference was calculated at its measured structure.", "The remaining notes are on the crystal's structure and ground state.", "Without spin–orbit coupling, a wide gap in r²SCAN+rVV10 of an oxide of Bi is typically within about 10% of the measured edge of absorption.", "With spin–orbit coupling a gap in r²SCAN+rVV10 is usually too narrow, so it needn't be nearer the real one than the gap without."], "caution": "The crystal's structure or ground state is in some doubt; see the notes after the results.", "structure": {"cell": {"a": 11.324, "b": 16.244, "c": 5.475}, "sites": [["Bi", "4c", 0.1193, 0.25, 0], ["Bi", "4c", 0.379, 0.25, 0.4682], ["Bi", "8d", 0.1113, 0.0851, 0.4653], ["Se", "8d", 0.3599, 0.0852, 0.9533], ["O", "4a", 0, 0, 0.2499], ["O", "4c", 0.2045, 0.25, 0.3635], ["O", "8d", 0.0109, 0.1625, 0.1958], ["O", "8d", 0.2301, 0.0548, 0.0796], ["O", "8d", 0.3029, 0.1565, 0.7525], ["O", "8d", 0.4221, 0.1452, 0.1732]], "relaxed_in": "r²SCAN+rVV10", "starting_structure": "a measured one from the Crystallography Open Database"}, "values": {"binding_energy_from_the_valence_band_top_eV": 528.53, "binding_energy_shift_eV": -1.47, "initial_state_part_eV": -2.64, "screening_part_eV": 1.17, "binding_energy_from_the_valence_band_top_by_site_eV": {"O1": 528.06, "O2": 527.8, "O3": 528.04, "O4": 528.83, "O5": 528.93, "O6": 528.92}, "binding_energy_shift_by_site_eV": {"O1": -1.94, "O2": -2.2, "O3": -1.96, "O4": -1.17, "O5": -1.07, "O6": -1.08}, "initial_state_part_by_site_eV": {"O1": -2.83, "O2": -3.13, "O3": -2.88, "O4": -2.53, "O5": -2.35, "O6": -2.46}, "screening_part_by_site_eV": {"O1": 0.89, "O2": 0.93, "O3": 0.92, "O4": 1.36, "O5": 1.28, "O6": 1.38}, "counted_from": "the valence band's top", "reference_counted_from": "the Fermi level"}, "ground_state": {"method": "r²SCAN+rVV10", "program": "our DFT code", "energy_above_hull_meV_per_atom": 0, "magnetic_order": "none"}, "notes_on_the_results": {"notes": ["The remaining notes are on the crystal's structure and ground state.", "The ground state's band edges weren't searched for again with spin–orbit coupling, so its gap with that may be too wide."]}, "run_times": {"this_property": ["Our DFT code, r²SCAN DFPT permittivity and Born charges with their ground state (32 atoms, 24 k-points, further k-points of its own for the field's response): 43 s on 16 vCPUs (AMD EPYC).", "pydefect, image-charge correction: 2 s on 4 vCPUs (Intel Xeon).", "Its runs, timed or not, include those on its reference."]}}